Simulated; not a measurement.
{"formula": "Fe3Ir", "space_group": "Pmmn", "property": "Bader charges", "method": {"name": "r²SCAN, with Bader's analysis of the density", "program": "our DFT code", "known_error": "In our tests on over 100 crystals, our DFT code's and VASP's mean charges of an element differed by 0.01 e in the median, and by about 0.3 e at most, in perchlorates, where our DFT code's match a calculation with all the electrons."}, "notes": ["A Bader charge is not an oxidation state: in a salt it's usually smaller, and in an alloy it also counts how the atoms share the space.", "Our own script averages the atoms' charges, and gives any maximum of the density on a bond between two like atoms of a non-metal or metalloid to those atoms.", "Electrons between the atoms, as in an electride, count as an atom's unless the density has a maximum there.", "The values leave out spin–orbit coupling.", "The remaining notes are on the crystal's structure and ground state.", "r²SCAN puts the magnetic metals Cr, Fe and Co too low in energy beside many of their compounds, so one that has been made can seem unstable, most of all where that element is among its competing phases.", "r²SCAN can give a metal moments that are too large, or that the real one lacks, and can choose the wrong order."], "caution": "The crystal's structure or ground state is in some doubt; see the notes after the results.", "structure": {"origin_choice": 2, "cell": {"a": 4.319, "b": 5.08, "c": 4.568}, "sites": [["Fe", "2a", 0.25, 0.25, 0.1575], ["Fe", "4e", 0.25, 0.0079, 0.6619], ["Ir", "2b", 0.25, 0.75, 0.1584]], "relaxed_in": "r²SCAN", "starting_structure": "a calculated one from the Alexandria database"}, "values": {"mean_charges_e": {"Fe": 0.4, "Ir": -1.2}, "mean_basin_volumes_Å3": {"Fe": 10.6, "Ir": 18.4}}, "ground_state": {"method": "r²SCAN", "program": "our DFT code", "energy_above_hull_meV_per_atom": 159, "magnetic_order": "antiferromagnetic"}, "notes_on_the_results": {"notes": ["The remaining notes are on the crystal's structure and ground state.", "The crystal lies 159 meV per atom above another structure of this formula, one built by analogy with a form of Fe₃Co, in space group P4/mmm.", "Against the structure on which the magnetic orders were first compared, the lowest one's relaxation strains the crystal by up to 2.6% and shifts atoms by up to 0.08 Å."]}, "run_times": {"this_property": ["Our DFT code, r²SCAN single point with Bader charges (16 atoms, 448 k-points, spin-polarised): 50 s on 16 vCPUs (AMD EPYC)."]}}